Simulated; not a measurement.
{"formula": "C38H38O4", "space_group": "P-1", "property": "refractive index and optical absorption", "method": {"name": "r²SCAN+rVV10 by independent particles, moved to HSE06's gap, without excitons, local fields, phonons or spin–orbit coupling", "program": "dft", "known_error": "In our tests on three crystals of molecules or rare-gas atoms the refractive index was 6 to 9% too high, partly because their relaxed cells are denser than the measured ones."}, "notes": ["Local fields, which are strong in a molecule or a molecular ion, would lower the index most along its bonds, and can halve the birefringence, though they hardly changed a carbonate's.", "The onsets rest on HSE06's gap, which is too narrow in such crystals, and leave out excitons, which lower a real edge and so take back much of that error, or reverse it. In our two tests, that gap lay 0.3 and 0.4 eV above the measured edge of absorption.", "Coordinates of k are in the reciprocal axes of the conventional cell.", "The remaining notes are on the crystal's structure and ground state.", "In a crystal of molecules, the gap in r²SCAN+rVV10 was typically 35 to 45% narrower than by G₀W₀ in our tests."], "structure": {"cell": {"a": 8.192, "b": 9.054, "c": 10.118, "alpha": 96.92, "beta": 96.01, "gamma": 106.04}, "sites": [["C", "2i", -0.0019, 0.4384, 0.1644], ["C", "2i", -0.0004, 0.8947, 0.3886], ["C", "2i", 0.0067, 0.7127, 0.8163], ["C", "2i", 0.0773, 0.1569, 0.5028], ["C", "2i", 0.0776, 0.0527, 0.3898], ["C", "2i", 0.141, 0.2624, 0.2432], ["C", "2i", 0.1466, 0.562, 0.2076], ["C", "2i", 0.1692, 0.1097, 0.2741], ["C", "2i", 0.2925, 0.3856, 0.2839], ["C", "2i", 0.2951, 0.5368, 0.2688], ["C", "2i", 0.2908, 0.7001, 0.5983], ["C", "2i", 0.3076, 0.3439, 0.9151], ["C", "2i", 0.3576, 0.1944, 0.8953], ["C", "2i", 0.3626, 0.1599, 0.3193], ["C", "2i", 0.3581, 0.8613, 0.6127], ["C", "2i", 0.3959, 0.6071, 0.6268], ["C", "2i", 0.43, 0.3219, 0.3308], ["C", "2i", 0.4666, 0.0674, 0.3467], ["C", "2i", 0.4711, 0.7925, 0.0244], ["H", "2i", 0.0012, 0.8116, 0.3031], ["H", "2i", 0.1154, 0.5408, 0.8849], ["H", "2i", 0.1237, 0.8078, 0.8483], ["H", "2i", 0.1164, 0.0641, 0.8912], ["H", "2i", 0.1359, 0.2806, 0.5053], ["H", "2i", 0.1479, 0.6786, 0.1911], ["H", "2i", 0.1744, 0.0243, 0.0872], ["H", "2i", 0.1545, 0.6469, 0.5656], ["H", "2i", 0.1795, 0.3264, 0.8612], ["H", "2i", 0.2735, 0.9314, 0.5914], ["H", "2i", 0.306, 0.3814, 0.0215], ["H", "2i", 0.3427, 0.4819, 0.6174], ["H", "2i", 0.3621, 0.1616, 0.7877], ["H", "2i", 0.3975, 0.4369, 0.877], ["H", "2i", 0.4108, 0.6332, 0.3022], ["H", "2i", 0.3726, 0.6938, 0.0469], ["H", "2i", 0.4131, 0.9421, 0.3369], ["H", "2i", 0.4322, 0.8973, 0.0482], ["H", "2i", 0.4781, 0.7738, 0.9166], ["O", "2i", 0.1153, 0.9871, 0.1625], ["O", "2i", 0.2307, 0.0701, 0.9357]], "relaxed_in": "r²SCAN+rVV10", "starting_structure": "a measured one from the Crystallography Open Database"}, "values": {"refractive_index_at_long_wavelengths": 1.79, "electronic_permittivity": 3.21, "refractive_index_at_589_nm": 1.85, "refractive_index_at_589_nm_by_polarisation": {"at 17° from c": 1.64, "at 48° from b": 1.91, "at 38° from a": 1.98}, "birefringence_at_long_wavelengths": 0.282, "birefringence_at_589_nm": 0.345, "abbe_number": 17, "onset_of_direct_absorption_at_1_per_μm_eV": 4.02, "onset_above_band_gap_eV": 0.17, "onset_of_direct_absorption_at_10_per_μm_eV": 4.07, "direct_absorption_at_589_nm_per_μm": 0, "efficiency_of_an_ideal_solar_cell_0.5_μm_thick_by_direct_absorption_percent": 0.0}, "ground_state": {"method": "r²SCAN+rVV10", "program": "dft", "energy_above_hull_meV_per_atom": 144, "magnetic_order": "none"}, "notes_on_the_results": {"notes": ["Every transition is moved up by 0.67 eV, which makes the least direct gap 4.02 eV, as in HSE06. The band gap in HSE06 is 3.85 eV, and without phonons nothing is absorbed between the two.", "The transition across r²SCAN+rVV10's least direct gap, at the zone-boundary point k = (0, 0, 0.5), is allowed: its Kane energy 2|p|²/m is 1.64 eV, as a mean over polarisations.", "Some polarisation reaches 1 per μm at 4.02 eV, and at 4.22 eV all of them do, a spread of 0.20 eV. The first polarisation lies at 28° from a and the last at 25° from c, 89° apart.", "Up to 11 eV, the mean ε₂, smoothed by 0.1 eV, has peaks of 3.2 at 4.3 eV, 3.5 at 5.4 eV and 3.0 at 6.1 eV.", "The remaining notes are on the crystal's structure and ground state.", "Its volume ends 6% smaller than in the measured structure from which it began. The calculation leaves out thermal and zero-point expansion."]}, "run_times": {"this_property": ["HSE06 single point with band energies (80 atoms, 8 k-points, bands at 4 k-points): 50 s on 32 vCPUs (Intel Xeon).", "r²SCAN+rVV10 single point with independent-particle optics (80 atoms, 30 k-points, 287 bands, k·p interpolation between the k-points): 62 s on 16 vCPUs (Intel Xeon).", "r²SCAN+rVV10 single point with independent-particle optics (80 atoms, 30 k-points, 1 k-point for the optics, 108 empty bands): 46 s on 16 vCPUs (Intel Xeon).", "Together these used 55 vCPU-minutes."]}}